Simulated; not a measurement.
{"formula": "VRuSb", "space_group": "F-43m", "property": "electronic permittivity and Born charges", "method": {"name": "HSE06 perturbation theory, with the ions held, on the structure from r²SCAN", "program": "dft", "known_error": "In our tests of HSE06 on 19 crystals without moments, the electronic permittivity was typically 2% from the measured one, and at worst 35% too low."}, "notes": ["The indices and the reflectance, at normal incidence, hold well below the gap and above the vibrations, and the polarisability is by Clausius and Mossotti's relation.", "The structure's stability wasn't tested in HSE06.", "The values leave out spin–orbit coupling."], "caution": "Some of these results are doubtful; see the notes after them.", "structure": {"cell": {"a": 6.007}, "sites": [["V", "4a", 0, 0, 0], ["Ru", "4c", 0.25, 0.25, 0.25], ["Sb", "4b", 0.5, 0.5, 0.5]], "relaxed_in": "r²SCAN", "starting_structure": "a calculated one from the Materials Project"}, "values": {"electronic_permittivity": 21.9, "refractive_index": 4.68, "principal_refractive_indices": [4.684, 4.684, 4.684], "birefringence": 0.0, "reflectance_below_the_gap": 0.42, "electronic_polarisability_Å3_per_formula_unit": 11.3, "electronic_permittivity_tensor": [[21.9, 0, 0], [0, 21.9, 0], [0, 0, 21.9]], "born_charges_e": [{"site": "V", "mean": 4.88}, {"site": "Ru", "mean": -7.85}, {"site": "Sb", "mean": 2.97}]}, "ground_state": {"method": "r²SCAN", "program": "dft", "energy_above_hull_meV_per_atom": 14, "magnetic_order": "none"}, "notes_on_the_results": {"notes": ["Where the gap without exact exchange is narrow or closed, as it is here, HSE06's electronic permittivity can be far off.", "The remaining notes are on the crystal's structure and ground state.", "In r²SCAN, a gap as narrow as this crystal's is often half the real one, or less."]}, "run_times": {"this_property": ["HSE06 single point (3 atoms, 5×5×5 k-mesh): 8 s on 16 vCPUs (AMD EPYC).", "HSE06 DFPT permittivity and Born charges with their ground state (3 atoms, 5×5×5 k-mesh, 6×6×6 k-mesh for the field's response in a reduced basis, 10×10×10 k-mesh for the sum of the electric susceptibility, 3×3×3 k-mesh for the exact exchange in that response): 2.1 min on 16 vCPUs (AMD EPYC).", "Together these used 35 vCPU-minutes."]}}